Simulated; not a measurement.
{"step": "SiHF3* → SiF3* + H*", "face": "tetragonal WSi₂(112)", "about": "Part of a network of reactions for the thermal atomic layer deposition of WSi2 on itself. The slab was cut from the crystal at rev-vdW-DF2's lattice (a = 3.226, c = 7.858 Å), and is 8.4 Å thick, with its lowest 57% of atoms held and Si outermost. In rev-vdW-DF2 it had the lowest surface energy of 19 endings of 9 low-index faces that aren't polar, each in its smallest cell, at chemical potentials midway between those of the film's equilibria with its two neighbouring solids. In rev-vdW-DF2's tests of this slab with Cl, CO and an adatom, a finer k-mesh than the energies' moved an energy of adsorption by up to 0.005 eV (0.3%), a wider cell (where the site was the same) by 0.04 eV (2.4%), and more held layers by 0.09 eV (5.5%), where the percentages are of those energies' mean size. Its outer atoms shift off their symmetric places, in patterns that lie within 0.02 eV a cell of one another. The film is taken to be this form of the crystal, though it may grow in another, or be amorphous.", "method": "Plane-wave PAW DFT in our DFT code. rev-vdW-DF2 made the structures and vibrations, from starts that learned potentials proposed, and r²SCAN+rVV10, optB88-vdW and RPBE are single points on those structures. optB88-vdW is close kin to rev-vdW-DF2, so their agreement shows little, and RPBE has no dispersion, so it binds large fragments too weakly. A star marks what is adsorbed. Each fragment is alone in its cell on a clean face, where a film that grows is crowded and rough. Energies are electronic, with no zero-point energy unless they say so. The slab is W24Si60, with its lowest 48 atoms held, in a cell of 1.24 nm² by 27.5 Å, with a dipole correction. Its k-mesh is 2×2 shifted for structures and 3×3 for energies, which are extrapolated from a Gaussian smearing of 0.2 eV. Each energy had a search for lower electronic states. rev-vdW-DF2's also tested for a magnet, and the other methods have spin only where it found one. Wavenumbers are with the slab held still, so by the reduced mass the stretch of a bond to one of its atoms is too low, by up to about half where that atom is much the lighter. Reactants and products are each at their lowest found, and apart, from runs that aren't among those timed here. For a metal complex that any cycle doses, a whole silane, H2, O2, O3 and N2O, that is only among the forms in which it lands from the gas. Free molecules and solids were relaxed in rev-vdW-DF2 too, in cells and meshes of their own, and each method has one cutoff for them and the slab. Atoms count as bonded within 1.22 times the sum of their covalent radii plus 0.1 Å, and hollows of different stacking aren't told apart.", "search": "The learned potential PET-MAD began 18 scans and 40 guesses with the bonds half made, and refined the lowest, which it also tried at 24 other places. Another learned potential climbed from 32 copies of the lowest tops. DFT tried 4 of the lowest paths, and a lower one may exist. Moves between sites and conformers are taken to be faster than the step. One calculator jumped between all these structures, which is the likely cause of any warning on its trajectory's energy.", "known_errors": ["Against 15 barriers of small molecules on Ru, Rh, Ir and NiAl, derived from measurements (three are those of functionals that match molecular beams, one of them RPBE), the mean absolute error was 0.41 eV (46% of the mean size) in rev-vdW-DF2, 0.50 (55%) in r²SCAN+rVV10, 0.35 (39%) in optB88-vdW and 0.16 (18%) in RPBE. On average rev-vdW-DF2 put the 7 from the gas 0.56 eV (77%) too low, the 5 splittings on the surface 0.29 eV (31%) too low and the 3 recombinations 0.28 eV (22%) too high. In rev-vdW-DF2, 29 differences between them of over 0.2 eV (0.87 on average) were 58% off, and 86% had the right sign. So rev-vdW-DF2 missed our pass mark (0.2 eV and 25%, with differences under 50% off and 85% right in sign). RPBE met it. Trends between faces are barely tested. No measured case had a halogen, a precursor or a large ligand, or was on Mo or a silicide.", "A random 162 steps were searched again on PET-MAD alone, about three times as hard and from another seed. In rev-vdW-DF2 its top was over 0.1 eV lower (about 14% of a typical barrier) in 24, and that much higher in 11. Only 10 of the lower ones were converged saddles that lead to the products, and those were at most 0.5 eV lower.", "As a test of the program alone, VASP made r²SCAN+rVV10 single points on the same structures for 1099 steps of smaller fragments without spin. Its barriers differed from our DFT code's by a mean 0.004 eV (0.6% of their mean size), and by at most 0.03."], "outcome": "The top is a saddle that was converged on DFT's forces, with a negative curvature along its mode. DFT relaxations from its two sides gave the structures before and after it. Those could stop at 0.05 eV/Å, so either may be a shelf and no true minimum.", "top_above_the_reactants_eV": {"rev-vdW-DF2": 0.59, "r²SCAN+rVV10": 0.63, "optB88-vdW": 0.64, "RPBE": 0.69, "range": "0.10 eV, 16% of their mean size (0.05 eV without RPBE)"}, "top_above_the_free_molecule_eV": {"rev-vdW-DF2": 0.36, "r²SCAN+rVV10": 0.36, "optB88-vdW": 0.35, "RPBE": 0.79, "range": "0.44 eV, 95% of their mean size (0.01 eV without RPBE)", "signs": "agree"}, "reaction_energy_eV": {"rev-vdW-DF2": -1.08, "r²SCAN+rVV10": -1.26, "optB88-vdW": -1.07, "RPBE": -1.07, "range": "0.19 eV, 17% of their mean size (0.19 eV without RPBE)", "signs": "agree"}, "rates": {"about": "By transition-state theory, at kT/h over the highest in free energy of the top and the two sides, with no tunnelling, diffusion or count of equivalent paths. Where two fragments meet, a constant is per site, and is to be multiplied by both coverages. The adsorbate's atoms vibrate harmonically on a rigid slab, with imaginary modes and those under 50 cm⁻¹ raised to that, which understates the entropy of what is loosely bound.", "°C": [200, 300, 400], "forward": {"rev-vdW-DF2_zero_point_change_to_the_top_eV": -0.08, "rev-vdW-DF2_prefactor_over_the_top_at_300_°C_per_s": "3.6e+11", "log10_rate_constant_per_s": {"rev-vdW-DF2": [6.1, 7.1, 7.8], "r²SCAN+rVV10": [5.8, 6.8, 7.5], "optB88-vdW": [5.7, 6.7, 7.4], "RPBE": [5.1, 6.2, 7.0], "range": [1.0, 0.9, 0.8], "range_without_RPBE": [0.4, 0.4, 0.4]}}, "backward": {"rev-vdW-DF2_zero_point_change_to_the_top_eV": -0.05, "rev-vdW-DF2_prefactor_over_the_top_at_300_°C_per_s": "5.1e+12", "log10_rate_constant_per_s": {"rev-vdW-DF2": [-4.6, -1.6, 0.6], "r²SCAN+rVV10": [-6.8, -3.4, -1.0], "optB88-vdW": [-5.0, -1.9, 0.3], "RPBE": [-5.5, -2.3, -0.1], "range": [2.2, 1.8, 1.6], "range_without_RPBE": [2.2, 1.8, 1.6]}}, "from_the_gas": {"about": "Of an ideal gas that is trapped at every collision, and then either leaves or takes this step, on 15 sites a nm².", "collisions_per_site_and_s_at_10_Pa": [8700.0, 7900.0, 7300.0], "log10_chance_per_collision": {"rev-vdW-DF2": [-7.0, -6.3, -5.8], "r²SCAN+rVV10": [-7.0, -6.3, -5.8], "optB88-vdW": [-6.9, -6.2, -5.6], "RPBE": [-11.5, -10.0, -8.9], "range": [4.6, 3.8, 3.3], "range_without_RPBE": [0.1, 0.1, 0.2]}}}, "in_rev-vdW-DF2": {"apart": {"SiHF3*": "no bond to the slab", "SiF3*": "Si to 1 Si", "H*": "H to 1 Si"}, "along_the_path": {"before": {"eV_against_the_top_on_the_structures_mesh": -0.62, "parting_Si2–H3_Å": 1.47, "bonded": "no bond to the slab"}, "top": {"eV_against_the_top_on_the_structures_mesh": 0.0, "parting_Si2–H3_Å": 1.61, "bonded": "Si to 1 Si"}, "after": {"eV_against_the_top_on_the_structures_mesh": -0.99, "parting_Si2–H3_Å": 3.49, "bonded": "Si to 1 Si; H to 1 Si"}}, "at_the_top": {"bonds_to_the_slab_Å": {"Si2–Si(s)": [2.69]}, "own_bonds_Å": {"F1–Si2": 1.6, "Si2–H3": 1.61, "Si2–F4": 1.6, "Si2–F5": 1.61}, "bader_charge_e": -0.28, "bader_charges_e": {"F1": -0.86, "Si2": 2.8, "H3": -0.53, "F4": -0.84, "F5": -0.85}, "work_function_eV": {"clean": 4.63, "with_it": 5.29}, "largest_move_of_a_slab_atom_Å": 0.44, "wavenumbers_cm-1": "168i 22 35 45 112 141 268 306 349 653 724 846 864 889 1165", "structure_Å": "F1 0.00 0.00 2.46; Si2 -1.41 -0.76 2.42; H3 -1.28 -1.78 1.17; F4 -1.34 -1.93 3.51; F5 -2.48 0.23 3.09; Si(s) -2.51 -0.10 0.05"}}, "notes": ["SiHF3* is taken as it lands from the gas, with no full bond from its Si to the slab. A form with one may be much lower, and may be the one in which it lands on another face."], "run_times": ["a search for a fragment's poses with the learned potential PET-MAD (89 atoms): 733 s on 16 vCPUs (AMD EPYC).", "a search for a step's saddles with the learned potential PET-MAD (89 atoms): 1,264 s on 16 vCPUs (AMD EPYC).", "rev-vdW-DF2 search for a saddle and its ends in our DFT code, with the learned potential PET-MAD choosing the steps, 2 runs (89 atoms): 544 to 1,383 s each on 16 vCPUs (AMD EPYC).", "rev-vdW-DF2 relaxation of a slab in our DFT code (84 atoms): 26 s on 16 vCPUs (AMD EPYC).", "rev-vdW-DF2 single point on a slab in our DFT code, with a search for lower electronic states, 3 runs (84 to 89 atoms): 15 to 331 s each on 16 vCPUs (AMD EPYC).", "r²SCAN+rVV10 single point on a slab in our DFT code, with a search for lower electronic states, 2 runs (84 to 89 atoms): 90 to 134 s each on 16 vCPUs (AMD EPYC).", "optB88-vdW single point on a slab in our DFT code, with a search for lower electronic states, 2 runs (84 to 89 atoms): 30 to 48 s each on 16 vCPUs (AMD EPYC).", "RPBE single point on a slab in our DFT code, with a search for lower electronic states, 2 runs (84 to 89 atoms): 39 to 45 s each on 16 vCPUs (AMD EPYC, Intel Xeon).", "searches for saddles and their ends with a learned potential, and not DFT (89 atoms): 28 s on one shared H100.", "rev-vdW-DF2 force constants of an adsorbate by finite differences in our DFT code (89 atoms): 562 s on 16 vCPUs (AMD EPYC)."]}